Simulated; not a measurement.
{"formula": "Bi2O3", "space_group": "P2_1/c", "property": "point defect", "of": {"defect": "Mg on Bi's site", "site": ["Bi", "4e", 0.073, 0.1275, 0.1643]}, "method": {"name": "r²SCAN supercell at one k-point, searched from several starting structures in PBEsol, corrected for its size, and set against HSE06's band edges", "program": "VASP 6.6.1, with our DFT code for the band edges and the permittivity, and pydefect 0.10.1 for the correction", "known_error": "Twenty-four acceptors' levels were 0.26 eV from measured ones on average, and mostly too deep; formation energies were 0.5 eV off for Schottky and Frenkel pairs, nearly all in halides, and a like calculation of neutral oxygen vacancies was 0.8 eV off."}, "notes": ["This Mg has no valence electron left to give once the defect's charge is −1, so at +1 the further holes are on the host's atoms. Only the nearest neighbours are listed, so longer bonds may be left out. In such a compound of Bi, HSE06's gap may be too wide as well as too narrow, and the levels' depths err with it. The edges' error also passes into the formation energies of charged states, and of those with a shallow or localised carrier.", "The remaining notes are on the crystal's structure and ground state.", "With spin–orbit coupling a gap in r²SCAN is usually too narrow, so it needn't be nearer the real one than the gap without."], "caution": "Some of these results are doubtful; see the notes after them.", "structure": {"cell": {"a": 9.309, "b": 7.342, "c": 10.114, "beta": 102.54}, "sites": [["Bi", "4e", 0.073, 0.1275, 0.1643], ["Bi", "4e", 0.2103, 0.5943, 0.0732], ["Bi", "4e", 0.2909, 0.1152, 0.9335], ["Bi", "4e", 0.4149, 0.5958, 0.8189], ["O", "4e", 0.0712, 0.1324, 0.825], ["O", "4e", 0.2163, 0.5614, 0.5748], ["O", "4e", 0.2217, 0.0466, 0.3434], ["O", "4e", 0.2683, 0.1966, 0.6136], ["O", "4e", 0.3068, 0.6419, 0.2838], ["O", "4e", 0.4187, 0.6481, 0.0304]], "relaxed_in": "r²SCAN", "starting_structure": "a calculated one from the Materials Project"}, "values": {"host_band_gap_eV": 3.34, "stable_charges": [1, -1], "further_charges_may_be_stable": true, "transition_levels": [{"charges": "+1/-1", "above_valence_band_eV": 0.79, "below_conduction_band_eV": 2.55}], "formation_energy_with_fermi_level_at_valence_band_top_eV": {"+1": 0.91, "-1": 2.49}, "formation_energy_with_fermi_level_in_mid_gap_eV": 0.82, "growth_for_these_energies": {"favours_the_defect": "most", "chemical_potentials_from_elements_at_0_K_eV": {"Mg": -4.85, "Bi": -1.53}, "in_equilibrium_with": ["O₂ gas at 1000 K and 1 bar", "solid MgO from the Materials Project"]}}, "ground_state": {"method": "r²SCAN", "program": "our DFT code", "energy_above_hull_meV_per_atom": 10, "magnetic_order": "none"}, "notes_on_the_results": {"notes": ["Charges from +1 to −1 were calculated, in a supercell of 80 atoms whose images lie 11.9 Å apart. There, at one mean-value k-point, away from Γ, VASP relaxed 13 defect structures with PBEsol, and then, with r²SCAN, the best at each charge that the defect held. A relaxation stops, often at its first step in the second functional, once it is predicted to gain under 4 meV more in the first or 8 meV in the second, and that gain is counted. One that runs out of steps may have up to 50 meV left. The size correction (after Kumagai and Oba) uses a static permittivity of 22 to 86 by axis. Of three sites it is on the one that is lowest at a charge of −1, by 0.02 and 0.33 eV in PBEsol. Its other charges were started only there, and on another site its levels may differ. Of the four sites that Bi has, only three were calculated.", "Aligned by the mean electrostatic potential, HSE06's valence-band top lies 0.45 eV below r²SCAN's, and its conduction-band bottom 0.18 eV above r²SCAN's, whose gap is 2.71 eV with the supercell's settings. These values leave out spin–orbit coupling, which narrows the ground state's gap by 0.24 eV. Unless it is said below, a deep level stays put while those edges move, so its depth changes by that edge's shift.", "The level (+1/−1) is where those two charges cross, but the charge 0 may be stable between them, since the search for a trapped hole found only one that has at most a quarter of its orbital on any one atom, and whose depth this method can't give. Such a carrier can still be a small polaron that one atom shares with its neighbours. By r²SCAN or r²SCAN+rVV10, with the self-interaction taken out, most that we examined had over two thirds of their orbital on seven atoms. The charge of +1 may not be stable at all, since the state at a charge of 0 may lie lower.", "At a charge of −1, it has 4 O at 1.94 to 2.10 Å, where Bi had 5 O at 2.11 to 2.40 Å (of which 1 O is now 2.92 Å away), and lies 0.5 Å off the site. At a charge of +1, it has 5 O at 1.99 to 2.33 Å, where Bi had 5 O at 2.11 to 2.40 Å, and lies 0.3 Å off the site, and one O atom has moved 1.0 Å off its site.", "These further numbers aren't settled. A state at a charge of 0 isn't counted, since a carrier might trap itself more deeply. If it is counted, then by r²SCAN's own states, at +1, 0 and −1, the metastable (0/−1) lies 0.58 eV above the valence-band top. At a charge of 0 the search for a trapped hole found one that is bound by 0.47 eV, but only 22% of it lies on its leading atom. The distortion that traps the hole costs 0.85 eV, so that its light would peak at 2.02 eV.", "O₂ is taken as no richer than at 1000 K and 1 bar, and all else is at 0 K. With the Fermi level less than 0.85 eV below the conduction-band bottom its energy is below zero, so it would form until it had pushed the Fermi level back.", "The remaining notes are on the crystal's structure and ground state.", "The crystal lies 10 meV per atom above another structure of this formula, a measured one (COD 1526458) in space group P2_1/c too but with its atoms arranged differently.", "The ground state's band edges weren't searched for again with spin–orbit coupling, so its gap with that may be too wide.", "Without spin–orbit coupling, a wide gap in r²SCAN of an oxide of Bi is typically within about 10% of the measured edge of absorption."]}, "run_times": {"this_property": ["Our DFT code, r²SCAN single point, 2 runs (40 atoms): 8 s (18 k-points) and 15 s (60 k-points) on 16 vCPUs (AMD EPYC).", "Our DFT code, HSE06 single point with band energies (40 atoms, 18 k-points, bands at 3 k-points): 5.5 min on 32 vCPUs (AMD EPYC).", "Our DFT code, r²SCAN single point with band energies (40 atoms, 36 k-points, bands at 4 k-points): 13 s on 16 vCPUs (AMD EPYC).", "Our DFT code, r²SCAN DFPT Γ-point phonons, permittivity and Born charges with their ground state (40 atoms, 24 k-points, further k-points of its own for the field's response): 4.1 min on 16 vCPUs (AMD EPYC).", "Our DFT code, r²SCAN DFPT Γ-point phonons with their ground state (40 atoms, 90 k-points): 15 min on 16 vCPUs (AMD EPYC).", "pydefect, finite-size charge corrections, 25 runs: 2 to 4 s each on 4 vCPUs (AMD EPYC), summing to 65 s.", "Its runs, timed or not, include those on the perfect crystal, and any on an element, but not those behind its hull of competing phases."]}}